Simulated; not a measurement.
{"property": "how strain changes a hop's barrier", "host": "fcc Rh", "formula": "Rh", "defect": "W on a site of Rh paired with a vacancy of Rh", "symbol": "W_Rh–v_Rh", "method": "Plane-wave PAW DFT, in a supercell of 108 sites with 4×4×4 k-points, Methfessel–Paxton smearing of 0.2 eV and the defect's own symmetry, at 0 K and without vibrations, dispersion or spin–orbit coupling. The starts are the lowest form and the highest saddle of the lowest path for long-range travel that a search with elastic bands had found in r²SCAN, without strain and with an older build. That path keeps the vacancy within 3.9 Å of the guest. PBEsol relaxed the atoms to 0.005 eV/Å without strain, and to 0.01 at each strain of the series. The saddle, to twice those forces, came from a minimum-mode search on 2×2×2 k-points that tested its curvature and order once but not its ends, and was mostly followed by relaxations across that mode and our own Newton steps along it. r²SCAN and RPBE each moved the atoms again, without strain. Each method has its own lattice and elastic constants, and its cutoff's middle is 390 eV in PBEsol, 450 eV in r²SCAN and 390 eV in RPBE. Each relaxed cell was searched for lower electronic states of that symmetry. A strained one starts from the unstrained structure and magnetic order, so another form may come lower under strain. Dipoles come from the stress less the perfect supercell's, averaged over the defect's own symmetry.", "known_error": "This kind missed its check against measurements. The main methods missed five measured migration volumes, all small and four of them in metals, by 93% of their mean size on average, and one in its sign. PBEsol came within 15% on average of ten activation volumes of diffusion in Cu, Ag, Au and Al, but those are mostly the vacancy's formation. Five interstitials' anisotropies at rest in bcc metals came within 4% on average, though four were measured only as one range. No compound or saddle's anisotropy was checked. The k-mesh suits the barrier and the migration volume, in which its error mostly cancels, but is coarse for each state's own relaxation volume and dipole. ", "definitions": "Strain and stress are positive in tension. The conventional cell's a lies along x and its b in the plane of x and y, and tensors are listed as xx, yy, zz, yz, xz and xy. The elastic dipole is minus the formation energy's slope in the strain, with the atoms' chemical potentials fixed. The relaxation volume is that energy's slope in the pressure, where 1 Å³ is 6.24 meV/GPa. It's the crystal's change of volume at a fixed number of sites. An atom's listed neighbours are only its nearest, and may leave out bonds that are over about a tenth longer. So these volumes and the series leave out the new site that a vacancy's atom may take elsewhere, which its formation volume and enthalpy would include. The barrier is the saddle's energy over the lowest form's, which needn't lie beside it, and leaves out the defect's formation. The migration dipole is the saddle's less the mean over the lowest form's orientations, and a positive migration volume means that pressure raises the barrier. Under biaxial strain the crystal is a film on the named plane with a free face, and under uniaxial stress a bar along the named direction with free sides, both by linear elasticity. Slopes are for the printed orientation under each equivalent plane or direction. The series takes at each sign the one that lowers the energy most, as if the defect could turn, and does so for the form and the saddle separately, so it gives the easiest copy of this hop, which needn't be enough for long-range travel. The barrier's slopes hold only while a strain splits the lowest form's orientations by less than kT.", "notes": ["Another form lay within 0.15 eV of the lowest, and could fall below it under strain."], "host_crystal": {"space_group": "Fm-3m", "a_b_c_Å": {"PBEsol": [3.78, 3.78, 3.78], "r²SCAN": [3.8, 3.8, 3.8], "RPBE": [3.853, 3.853, 3.853]}, "volume_per_atom_Å3": {"PBEsol": 13.5, "r²SCAN": 13.72, "RPBE": 14.3}, "bulk_modulus_GPa": {"PBEsol": 296, "r²SCAN": 282, "RPBE": 239}, "elastic_constants_in_PBEsol_GPa": {"C11": 473, "C12": 208, "C44": 214}}, "lowest_form": {"structure_in_PBEsol": {"point_group_within_0.04_Å": "4mm", "in_words": "One W has 12 Rh at 2.65 to 2.67 Å, and lies on a site of Rh, which in the perfect crystal has 12 neighbours at a mean 2.67 Å. A site of Rh, which in the perfect crystal has 12 neighbours at a mean 2.67 Å, is empty, with 12 Rh at 2.63 to 2.64 Å from its middle.", "nearest_atoms_Å": ["W 1.88 0.00 0.00", "Rh -0.01 1.86 0.00", "Rh -0.01 0.00 1.86", "Rh -3.75 1.86 0.00", "Rh -3.75 0.00 1.86", "Rh -1.88 1.86 1.86", "Rh -0.01 -1.86 0.00", "Rh -0.01 0.00 -1.86", "Rh -3.75 -1.86 0.00", "Rh -1.88 -1.86 1.86", "Rh -3.75 0.00 -1.86", "Rh -1.88 1.86 -1.86", "Rh -1.88 -1.86 -1.86", "Rh 1.89 1.88 1.88", "Rh 1.89 -1.88 1.88", "Rh 1.89 1.88 -1.88", "Rh 1.89 -1.88 -1.88", "Rh 3.78 1.88 0.00", "Rh 3.78 0.00 1.88", "Rh 3.78 -1.88 0.00"]}, "Bader_charges_and_volumes_in_PBEsol": "W +1.09 e and 12.5 Å³", "elastic_dipole_eV": {"PBEsol": [-5.1, -5.3, -5.3, 0.0, 0.0, 0.0], "r²SCAN": [-5.3, -5.4, -5.4, 0.0, 0.0, 0.0], "RPBE": [-4.5, -4.7, -4.7, 0.0, 0.0, 0.0]}, "relaxation_volume_Å3": {"PBEsol": -2.8, "r²SCAN": -3.0, "RPBE": -3.1}}, "saddle": {"structure_in_PBEsol": {"point_group_within_0.04_Å": "mmm", "in_words": "One W lies between the sites, with 4 Rh at 2.42 Å. A site of Rh, which in the perfect crystal has 12 neighbours at a mean 2.67 Å, is empty, with 11 Rh at 2.57 to 2.77 Å from its middle. A second has the same distances.", "nearest_atoms_Å": ["W 0.00 0.00 0.00", "Rh 0.96 -0.96 2.01", "Rh -0.96 0.96 2.01", "Rh 0.96 -0.96 -2.01", "Rh -0.96 0.96 -2.01", "Rh -2.75 0.88 0.00", "Rh -0.88 2.75 0.00", "Rh 2.75 -0.88 0.00", "Rh 0.88 -2.75 0.00", "Rh -2.81 -0.96 1.88", "Rh 0.96 2.81 1.88", "Rh 2.82 2.82 0.00", "Rh -2.82 -2.82 0.00", "Rh 2.81 0.96 1.88", "Rh -0.96 -2.81 1.88", "Rh -2.81 -0.96 -1.88", "Rh 0.96 2.81 -1.88", "Rh 2.81 0.96 -1.88", "Rh -0.96 -2.81 -1.88"]}, "Bader_charges_and_volumes_in_PBEsol": "W +1.10 e and 15.4 Å³", "elastic_dipole_eV": {"PBEsol": [-5.8, -5.8, 6.7, 0.0, 0.0, 0.7], "r²SCAN": [-5.5, -5.5, 6.4, 0.0, 0.0, 1.4], "RPBE": [-5.1, -5.1, 5.9, 0.0, 0.0, 1.2]}, "relaxation_volume_Å3": {"PBEsol": -0.9, "r²SCAN": -0.9, "RPBE": -1.0}}, "hop": {"largest_moves_between_its_ends": "W by (1.9, 1.9, 0.0) Å", "barrier_eV": {"PBEsol": 2.3, "r²SCAN": 2.27, "RPBE": 2.13}, "migration_dipole_eV": {"PBEsol": [-0.6, -0.6, 11.9, 0.0, 0.0, 0.7], "r²SCAN": [-0.2, -0.2, 11.7, 0.0, 0.0, 1.4], "RPBE": [-0.5, -0.5, 10.5, 0.0, 0.0, 1.2]}, "migration_volume_Å3": {"PBEsol": 1.9, "r²SCAN": 2.1, "RPBE": 2.2}, "slopes_of_the_barrier": {"meV_per_%_of_biaxial_strain": {"(1 1 1), (1 1 -1)": {"PBEsol": -45, "r²SCAN": -41, "RPBE": -35}, "(1 -1 -1), (1 -1 1)": {"PBEsol": -60, "r²SCAN": -69, "RPBE": -60}}, "meV_per_%_of_strain_under_uniaxial_stress": {"[1 0 0], [0 1 0]": {"PBEsol": 41, "r²SCAN": 37, "RPBE": 35}, "[0 0 1]": {"PBEsol": -123, "r²SCAN": -118, "RPBE": -108}}}, "classical_rates_with_an_assumed_prefactor_of_1e13_per_s": {"at_400_°C": {"log10_of_hops_per_s": {"PBEsol": -4.2, "r²SCAN": -4.0, "RPBE": -3.0}, "factor_at_1_GPa_of_pressure": {"PBEsol": 0.81, "r²SCAN": 0.79, "RPBE": 0.79}, "range_of_the_methods_in_decades": 1.2}}}, "agreement_of_the_methods": "Each of the defect's volumes and slopes has 3 methods. Of the 7 that aren't close to zero, they agree on every sign, and their range is a median 12% of the largest size.", "series_in_PBEsol": {"hydrostatic_pressure": {"volume_change_%": [-1.5, 0.0, 1.5], "pressure_GPa": [4.63, 0.0, -4.26], "lowest_form": {"mean_distance_from_W_to_its_12_nearest_Rh_Å": [2.648, 2.66, 2.672], "mean_distance_from_an_empty_site_of_Rh_to_its_neighbours_Å": [2.619, 2.636, 2.653]}, "saddle": {"mean_distance_from_W_to_its_4_nearest_Rh_Å": [2.415, 2.425, 2.434], "mean_distance_from_an_empty_site_of_Rh_to_its_neighbours_less_any_that_has_left_its_site_Å": [2.664, 2.678, 2.693]}, "barrier_eV": [2.351, 2.296, 2.244]}, "biaxial_strain_on_(1 1 1)_unless_another_is_named": {"strain_%": [-2.0, -1.0, 0.0, 1.0, 2.0], "stress_GPa": [-14.8, -6.96, 0.0, 6.14, 11.53], "volume_change_per_unit_strain": 1.47, "lowest_form": {"mean_distance_from_W_to_its_12_nearest_Rh_Å": [2.637, 2.649, 2.66, 2.672, 2.683], "mean_distance_from_an_empty_site_of_Rh_to_its_neighbours_Å": [2.604, 2.62, 2.636, 2.653, 2.671]}, "saddle": {"plane": ["(1 1 1)", "(1 1 1)", null, "(1 -1 -1)", "(1 -1 -1)"], "mean_distance_from_W_to_its_4_nearest_Rh_Å": [2.404, 2.414, 2.425, 2.434, 2.445], "mean_distance_from_an_empty_site_of_Rh_to_its_neighbours_less_any_that_has_left_its_site_Å": [2.65, 2.664, 2.678, 2.692, 2.707]}, "barrier_eV": [2.342, 2.331, 2.296, 2.231, 2.153]}, "uniaxial_stress_along_[1 0 0]_unless_another_is_named": {"strain_%": [-1.0, 0.0, 1.0], "stress_GPa": [-3.49, 0.0, 3.43], "volume_change_per_unit_strain": 0.39, "lowest_form": {"direction": ["[0 1 0]", null, "[1 0 0]"], "mean_distance_from_W_to_its_12_nearest_Rh_Å": [2.657, 2.66, 2.663], "mean_distance_from_an_empty_site_of_Rh_to_its_neighbours_Å": [2.632, 2.636, 2.64]}, "saddle": {"direction": ["[1 0 0]", null, "[0 0 1]"], "mean_distance_from_W_to_its_4_nearest_Rh_Å": [2.427, 2.425, 2.436], "mean_distance_from_an_empty_site_of_Rh_to_its_neighbours_less_any_that_has_left_its_site_Å": [2.675, 2.678, 2.682]}, "barrier_eV": [2.251, 2.296, 2.175]}}, "run_times": ["PBEsol relaxation and search for lower states of the perfect supercell, in the DFT code (108 atoms): 56 s on 32 vCPUs (AMD EPYC).", "PBEsol relaxation and search for lower states, in the DFT code (107 atoms): 547 s on 32 vCPUs (Intel Xeon).", "PBEsol relaxations and searches for lower states under strain of the perfect supercell, in the DFT code, 6 runs (108 atoms): 118 to 421 s each on 32 vCPUs (AMD EPYC).", "PBEsol relaxations and searches for lower states under strain, in the DFT code, 3 runs (107 atoms): 1,181 to 1,902 s each on 32 vCPUs (AMD EPYC, Intel Xeon).", "PBEsol saddle search, in the DFT code (107 atoms): 412 s on 32 vCPUs (AMD EPYC).", "PBEsol saddle search and search for lower states, in the DFT code (107 atoms): 656 s on 32 vCPUs (Intel Xeon).", "PBEsol saddle searches and searches for lower states under strain, in the DFT code, 3 runs (107 atoms): 660 to 2,103 s each on 32 vCPUs (AMD EPYC, Intel Xeon).", "r²SCAN relaxation and search for lower states of the perfect supercell, in the DFT code (108 atoms): 114 s on 32 vCPUs (AMD EPYC).", "r²SCAN relaxation and search for lower states, in the DFT code (107 atoms): 1,027 s on 32 vCPUs (Intel Xeon).", "r²SCAN saddle search and search for lower states, in the DFT code (107 atoms): 695 s on 32 vCPUs (AMD EPYC).", "RPBE relaxation and search for lower states of the perfect supercell, in the DFT code (108 atoms): 70 s on 32 vCPUs (AMD EPYC).", "RPBE relaxation and search for lower states, in the DFT code (107 atoms): 453 s on 32 vCPUs (AMD EPYC).", "RPBE saddle search and search for lower states, in the DFT code (107 atoms): 383 s on 32 vCPUs (Intel Xeon)."]}